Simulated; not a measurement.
{"formula": "TaMoCo4", "space_group": "P-3m1", "property": "Bader charges", "method": {"name": "r²SCAN, with Bader's analysis of the density", "program": "our DFT code", "known_error": "In our tests on over 100 crystals, our DFT code's and VASP's mean charges of an element differed by 0.01 e in the median, and by about 0.3 e at most, in perchlorates, where our DFT code's match a calculation with all the electrons."}, "notes": ["Sites are numbered by element in the order of the structure's list, and are given only where an element's atoms differ by 0.05 e or more.", "A Bader charge is not an oxidation state: in a salt it's usually smaller, and in an alloy it also counts how the atoms share the space.", "Our own script averages the atoms' charges, and gives any maximum of the density on a bond between two like atoms of a non-metal or metalloid to those atoms.", "Electrons between the atoms, as in an electride, count as an atom's unless the density has a maximum there.", "The values leave out spin–orbit coupling.", "The remaining notes are on the crystal's structure and ground state.", "r²SCAN puts the magnetic metals Cr, Fe and Co too low in energy beside many of their compounds, so one that has been made can seem unstable, most of all where that element is among its competing phases.", "r²SCAN can give a metal moments that are too large, or that the real one lacks, and can choose the wrong order."], "structure": {"cell": {"a": 4.741, "c": 7.757}, "sites": [["Ta", "2d", "1/3", "2/3", 0.0698], ["Mo", "2d", "1/3", "2/3", 0.4505], ["Co", "1a", 0, 0, 0], ["Co", "1b", 0, 0, 0.5], ["Co", "6i", 0.1698, 0.8302, 0.7489]], "relaxed_in": "r²SCAN", "starting_structure": "a calculated one from the Alexandria database"}, "values": {"mean_charges_e": {"Ta": 0.96, "Mo": 0.41, "Co": -0.34}, "charges_of_unlike_sites_e": {"Co1": -0.45, "Co2": -0.24, "Co3": -0.34}, "mean_basin_volumes_Å3": {"Ta": 14.3, "Mo": 14.9, "Co": 11.6}}, "ground_state": {"method": "r²SCAN", "program": "our DFT code", "energy_above_hull_meV_per_atom": 61, "magnetic_order": "ferromagnetic"}, "run_times": {"this_property": ["Our DFT code, r²SCAN single point with Bader charges (12 atoms, 756 k-points, spin-polarised): 94 s on 16 vCPUs (Intel Xeon)."]}}